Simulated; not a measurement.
{"formula": "Lu2O3", "space_group": "Ia-3", "property": "a calculation that gave no result", "of": {"calculation": "a search for hops in a learned potential", "settings": {"ion": "O", "by": "interstitial"}}, "method": {"name": "a search for hops in a learned potential, for the crystal as relaxed in r²SCAN", "program": "UPET 0.3.1, and the DFT code"}, "notes": ["The remaining notes are on the crystal's structure and ground state.", "The gap in r²SCAN is typically 20 to 30% too narrow, by our tests."], "caution": "The crystal's structure or ground state is in some doubt; see the notes after the results.", "structure": {"cell": {"a": 10.359}, "sites": [["Lu", "8a", 0, 0, 0], ["Lu", "24d", 0.2831, 0, 0.25], ["O", "48e", 0.0975, 0.1417, 0.6299]], "relaxed_in": "r²SCAN", "starting_structure": "a calculated one from the Materials Project"}, "ground_state": {"method": "r²SCAN", "program": "dft", "energy_above_hull_meV_per_atom": 0, "magnetic_order": "none"}, "notes_on_the_results": {"notes": ["No barrier is given for interstitial O, since the search in the learned potential failed to reach the saddle of a hop that may decide the barrier, and a second search, in PET-OMat, gave no sound path either. So DFT had no sound path to calculate. The search ran in the learned potential PET-MAD, in a supercell of 80 atoms that repeats every 10.4 Å, with the crystal's lattice held. The interstitial and its saddles were then relaxed again in a cell of 320 atoms (17.9 Å), whose energies are given. The potential has no notion of charge. The interstitial is at (0.14, 0.14, 0.14), with 4 Lu at 2.17 Å and 6 O at 2.55 to 2.61 Å. Energies are counted from the interstitial's lowest form. The lowest hops are one of 4.01 Å along ⟨111⟩, with its saddle at 1.29 eV; one in which 2 atoms move together, by 3.64 and 2.44 Å, at 1.87 eV in the smaller cell. A saddle that is given only for the smaller cell couldn't be followed into the larger. Of 9 candidate hops, 2 were followed to a saddle. As the potential relaxes them, without DFT, the hops that it followed to a saddle cross the crystal in all three directions at 1.87 eV, which is at best an upper limit. That figure doesn't count as a value. Halfway along, and roughly relaxed by the potential in the smaller cell, one hop whose saddle wasn't reached lies at 1.63 eV. The search broke down there, so that is no result. Its band had its highest image at 17.19 eV when given up, which is no result either. The search was then repeated with PET-OMat as the potential. As the potential relaxes them, without DFT, the hops that it followed to a saddle cross the crystal in all three directions at 2.54 eV, which is at best an upper limit. That figure doesn't count as a value. Halfway along, and roughly relaxed by the potential in the smaller cell, one hop whose saddle wasn't reached lies at 0.55 eV. The search broke down there, so that is no result. Its band had its highest image at 8.13 eV when given up, which is no result either. Every barrier, place, length and energy here, but the perfect crystal's, comes from structures that the learned potential relaxed and DFT didn't. Fixed settings of the search for hops, unless a run says otherwise: BFGS relaxes the defect's forms to 0.015 eV/Å or for 150 steps, whichever comes first. A band starts with 5 to 9 images between its ends, and has springs of 1 eV/Å² and the improved tangent. FIRE moves it to 0.3 eV/Å or for 25 steps, and then, with its top image climbing and looser limits for the others, to 0.04 eV/Å or for 80 steps. A band that passes a resting place is split there. A top image that hasn't settled is then moved on its own, by BFGS. A hop is given up if its ends relax to other places, if over 0.12 eV/Å is left on its top image, or if an atom jumps over 2.2 Å between images. In a larger cell BFGS relaxes each form and saddle to 0.01 eV/Å or for 110 steps, with a saddle kept from moving along its band. Any band still running 120 minutes into the search is stopped, and so is any relaxation at 180 minutes. Within one search, any second potential only recalculates the energies, with no atom moved, and its figures aren't given here.", "The remaining notes are on the crystal's structure and ground state.", "Learned potentials relaxed some other structures of this formula and put them higher, and DFT didn't calculate them, so one may still be lower."]}, "run_times": {"this_calculation": ["The learned potential PET-MAD, relaxations and nudged elastic bands for an interstitial's hops (81 atoms, at least 2 paths, minima and saddles relaxed again with 321 atoms): 16 min on 16 vCPUs (Intel Xeon).", "The learned potential PET-OMat, relaxations and nudged elastic bands for an interstitial's hops (81 atoms, at least 2 paths, minima and saddles relaxed again with 321 atoms): 49 min on 16 vCPUs (Intel Xeon).", "Together these used 17 vCPU-hours."]}}